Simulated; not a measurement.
{"title": "The residual resistivity of CoAl (CsCl type) with vacancies on sites of Co, 11.8 for each 100 of all its sites, which is 24% of its Co sites", "composition, at.%": {"Co": 43.3, "Al": 56.7}, "the perfect crystal": "CoAl (CsCl type), Pm-3m (221)", "series": ["The residual resistivity of CoAl (CsCl type) with vacancies on sites of Co", "The residual resistivity of CoAl (CsCl type) with defects, about 12 for each 100 of all the crystal's sites", "The residual resistivity of aluminides with vacancies on sites of the other element, about 12 for each 100 of all the crystal's sites"], "method": "The Kubo–Greenwood formula, summed by our own script on the levels and velocities of plane-wave PAW DFT in VASP 6.6.1, in PBEsol, r²SCAN and LDA, all on structures that PBEsol relaxed at 400 eV on 2×2×2 k-points. Each method has one self-consistent run on each cell, on 8 other inequivalent k-points, at 400 eV, with a Gaussian smearing of 0.1 eV and the PBE PAW datasets Al and Co. The moments are collinear and began parallel, but were free to turn over, and no other magnetic order was tried. Each spin's resistivity is fitted alone, and the two are combined in parallel, as if no spin flipped. PBEsol comes first, since r²SCAN tends to overestimate metals' moments. Since weak moments are easily lost, each run's charge first settled without spin, and moments of 0.8 μB on each Co then had 20 steps of plain mixing, before Pulay's. The atoms' relaxation lacked that care, and may have had smaller moments or none. The perfect crystal was run without spin, though r²SCAN gives it moments in some of our other runs. A periodic cell conducts perfectly by itself, so each one's conductivity, as a mean over directions, was summed with an added scattering rate η of 0.1 to 0.5 eV (a Lorentzian's half width), and fitted to 1/(ρ + aη) + cη. The result is the cells' mean ρ, and the extrapolation is our own. The atoms are at rest, so it leaves out phonons, as well as grain boundaries, surfaces, spin–orbit coupling and localisation beyond the cell.", "structures found by": "Three supercells of different shapes each had 106 Co and 106 Al sites. In each, 25 random Co atoms were taken out. Each cell was shaken and relaxed on the learned potential PET-MAD, and PBEsol then relaxed its atoms and its cell. The disorder is frozen in, and wasn't annealed. We didn't calculate whether the crystal would hold so much, or would hold it in this form, so a real film may instead have other defects, clusters or a second phase.", "our tests": "We compared about 680 of our results with about 3 defects for each 100 sites, in PBEsol, with the dilute limit by another method and program, which they needn't match exactly. In hosts with ample carriers, about 530 defects with no spin gave a median of 0.99 times that limit, with four fifths between 0.78 and 1.22 times, and all between 0.3 and 2.5. Another 70 weak scatterers, whose limit is under 5 µΩ·cm, gave 0.8 to 2.3 times, and 34 that were run with spin 0.2 to 1.9. In semimetals and other hosts with few carriers, 46 gave 0.1 to 3.3 times. That leaves out the cases that we call unresolved and ten whose guests lay in another place, and no larger amount was compared. The functionals share these errors, so their spread is no bound on them.", "lab check": "This method narrowly passed its lab check on crystals. r²SCAN (or PBEsol, for three with moments) was off by a factor of 1.32 on average, where our limit for passing is 1.35, against the measured residual resistivities of 21 crystals with 2 to 26% of vacancies or solutes. It gave 0.6 to 1.3 times the measured value, but 3.5 times for one nitride whose perfect crystal is unstable. It put in the right order all ten pairs that differ only in amount, and whose measured values differ by over 20%. None had interstitials or exchanged atoms, and none was of NiAl, TiN, Ru, Mo, Rh or Ir.", "doubts": ["Its moments began parallel, and its electrons' spins never flip. Unaligned moments or spin–orbit coupling could raise the value. r²SCAN tends to overestimate metals' moments."], "results": {"PBEsol": {"the residual resistivity, in µΩ·cm": 107, "the same from each cell alone, µΩ·cm": [104, 109, 108], "the same from η of 0.2 to 0.6 eV, µΩ·cm": 113, "the same for each spin alone, along the starting moments and against them, as a mean over the cells with spin, µΩ·cm": [210, 210], "the same for the perfect crystal, which should give zero, µΩ·cm": 3.5, "states at the Fermi level, per eV and atom": 0.42, "the perfect crystal's states there": 0.36, "mean and largest size of an atom's moment, μB": [0.0, 0.0], "each cell's net moment and the sum of its atoms' moments' sizes, μB": [[0.0, 0.0], [0.0, 0.0], [0.0, 0.0]]}, "r²SCAN": {"the residual resistivity, in µΩ·cm": 110, "the same from each cell alone, µΩ·cm": [106, 121, 103], "the same from η of 0.2 to 0.6 eV, µΩ·cm": 118, "the same for each spin alone, along the starting moments and against them, as a mean over the cells with spin, µΩ·cm": [220, 230], "the same for the perfect crystal, which should give zero, µΩ·cm": 3.5, "states at the Fermi level, per eV and atom": 0.37, "mean and largest size of an atom's moment, μB": [0.03, 0.46], "each cell's net moment and the sum of its atoms' moments' sizes, μB": [[3.0, 8.0], [1.6]]}, "LDA": {"the residual resistivity, in µΩ·cm": 104, "the same from each cell alone, µΩ·cm": [101, 105, 108], "the same from η of 0.2 to 0.6 eV, µΩ·cm": 111, "the same for each spin alone, along the starting moments and against them, as a mean over the cells with spin, µΩ·cm": [210, 210], "the same for the perfect crystal, which should give zero, µΩ·cm": 3.2, "states at the Fermi level, per eV and atom": 0.42, "the perfect crystal's states there": 0.37, "mean and largest size of an atom's moment, μB": [0.0, 0.0], "each cell's net moment and the sum of its atoms' moments' sizes, μB": [[0.0, 0.0], [0.0, 0.0], [0.0, 0.0]]}}, "the methods' range, as % of their mean": 6, "the resistivity over the number of defects for each 100 of all the sites, µΩ·cm": {"PBEsol": 9.1, "r²SCAN": 9.3, "LDA": 8.8}, "each element's rough share of the states at the Fermi level within the atoms' spheres, in PBEsol, %": {"Co": 95, "Al": 5}, "the relaxed cells, in PBEsol": {"density, g/cm³": 5.41, "the perfect crystal's density, g/cm³": 6.36, "swelling over the perfect crystal with as many sites, % by volume (unsure by 0.5 points or more)": -1.5, "the largest principal strain of any cell against the perfect crystal, at equal volumes, % (unsure by up to 2 points)": 0.4, "rms move of the atoms from their sites, Å": 0.07, "shortest and typical distance from an atom of the first element to the nearest of the second, Å": {"Co–Co": [2.68, 2.75], "Co–Al": [2.34, 2.4], "Al–Al": [2.64, 2.74]}}, "the first cell": {"vectors, Å": [[-0.012, -11.191, 5.631], [2.799, -5.582, -11.24], [14.059, 2.813, 2.815]], "atoms, Å": [["Al", 4.12, -9.74, -6.98], ["Al", 4.17, -15.35, -4.21], ["Al", 4.11, -12.6, -4.2], ["Al", 4.23, -12.67, -1.39], ["Al", 4.2, -9.79, -4.3], ["Al", 4.21, -9.78, -1.39], ["Al", 4.25, -9.84, 1.44], ["Al", 4.26, -9.8, 4.22], ["Al", 4.16, -7.03, -7.04], ["Al", 4.19, -6.94, -4.19], ["Al", 4.16, -6.94, -1.43], ["Al", 4.23, -6.93, 1.47], ["Al", 4.29, -7.0, 4.25], ["Al", 4.16, -4.14, -7.07], ["Al", 4.21, -4.14, -4.22], ["Al", 4.26, -4.12, -1.34], ["Al", 4.29, -4.18, 1.45], ["Al", 6.97, -9.74, -6.98], ["Al", 4.26, -12.62, 1.45], ["Al", 4.23, -1.43, -1.48], ["Al", 4.23, -1.44, 1.37], ["Al", 7.0, -15.36, -4.25], ["Al", 7.09, -12.58, -4.21], ["Al", 7.05, -12.54, -1.43], ["Al", 6.98, -9.75, -4.19], ["Al", 7.03, -9.8, -1.45], ["Al", 6.99, -9.81, 1.46], ["Al", 6.96, -9.78, 4.25], ["Al", 6.97, -6.96, -6.98], ["Al", 6.99, -6.97, -4.22], ["Al", 7.02, -6.97, -1.4], ["Al", 7.0, -6.93, 1.46], ["Al", 7.02, -6.96, 4.3], ["Al", 9.81, -12.54, -4.26], ["Al", 6.99, -4.2, -7.0], ["Al", 7.05, -4.18, -4.25], ["Al", 7.0, -4.15, -1.33], ["Al", 6.95, -4.19, 1.44], ["Al", 7.03, -4.26, 4.23], ["Al", 6.96, -12.54, 1.46], ["Al", 6.93, -1.37, -1.41], ["Al", 6.97, -1.43, 1.42], ["Al", 9.84, -6.96, -7.0], ["Al", 7.01, -9.75, 7.01], ["Al", 9.74, -12.56, -1.41], ["Al", 9.86, -9.82, -4.22], ["Al", 9.78, -9.8, -1.43], ["Al", 9.83, -9.79, 1.43], ["Al", 9.87, -9.85, 4.26], ["Al", 9.85, -6.96, -4.2], ["Al", 9.83, -6.96, -1.4], ["Al", 9.83, -7.0, 1.41], ["Al", 9.82, -6.95, 4.25], ["Al", 12.6, -12.52, -4.22], ["Al", 9.81, -4.16, -6.99], ["Al", 9.78, -4.14, -4.24], ["Al", 9.85, -4.14, -1.36], ["Al", 9.87, -4.14, 1.43], ["Al", 9.82, -4.2, 4.23], ["Al", 9.77, -1.42, -4.25], ["Al", 9.88, -1.39, -1.36], ["Al", 9.86, -1.38, 1.45], ["Al", 12.65, -7.0, -7.03], ["Al", 9.86, 1.34, 1.37], ["Al", 12.72, -12.58, -1.41], ["Al", 12.66, -9.77, -4.24], ["Al", 12.66, -9.81, -1.41], ["Al", 12.63, -9.77, 1.42], ["Al", 12.62, -9.84, 4.24], ["Al", 12.71, -6.96, -4.2], ["Al", 12.68, -6.91, -1.43], ["Al", 12.66, -6.99, 1.42], ["Al", 12.62, -6.94, 4.26], ["Al", 12.59, -6.94, 7.03], ["Al", 12.66, -4.12, -7.03], ["Al", 12.69, -4.19, -4.19], ["Al", 12.59, -4.12, -1.35], ["Al", 12.64, -4.14, 1.44], ["Al", 12.59, -4.18, 4.23], ["Al", 15.48, -9.67, -4.14], ["Al", 12.69, -1.42, -4.24], ["Al", 12.69, -1.46, -1.48], ["Al", 12.6, -1.4, 1.42], ["Al", 12.7, -1.34, 4.29], ["Al", 12.61, 1.35, 1.35], ["Al", 15.43, -4.14, -6.99], ["Al", 15.39, -12.53, -1.4], ["Al", 15.49, -9.82, -1.42], ["Al", 15.5, -9.8, 1.38], ["Al", 1.43, -12.63, 1.45], ["Al", 15.46, -6.96, -4.2], ["Al", 15.47, -6.99, -1.48], ["Al", 1.39, -9.78, -1.37], ["Al", 1.4, -9.78, 1.42], ["Al", 1.39, -9.81, 4.21], ["Al", 15.52, -4.25, -4.29], ["Al", 15.4, -4.18, -1.41], ["Al", 1.45, -6.95, -1.41], ["Al", 1.43, -6.98, 1.43], ["Al", 4.15, -12.51, -6.97], ["Al", 15.5, -1.39, -4.3], ["Al", 1.38, -4.27, -4.28], ["Al", 1.45, -4.21, -1.42], ["Al", 1.35, -4.14, 1.48], ["Al", 1.43, -1.44, -1.45], ["Al", 4.16, -7.02, -9.84], ["Co", 14.02, -2.84, 5.56], ["Co", 14.02, 2.8, 2.81], ["Co", 2.79, -14.03, -5.68], ["Co", 2.78, -11.15, -2.75], ["Co", 2.84, -11.24, 0.05], ["Co", 2.76, -11.15, 2.81], ["Co", 2.8, -8.26, -5.53], ["Co", 2.79, -8.42, -2.82], ["Co", 2.82, -8.37, 0.02], ["Co", 2.86, -8.36, 2.85], ["Co", 2.83, -5.58, -8.48], ["Co", 2.85, -5.53, 0.08], ["Co", 2.75, -5.54, 2.89], ["Co", 2.78, -2.86, -5.59], ["Co", 2.76, -2.82, 0.02], ["Co", 2.84, -0.04, -0.05], ["Co", 5.55, -13.98, -5.62], ["Co", 5.7, -13.98, -2.83], ["Co", 5.68, -11.24, -5.6], ["Co", 5.52, -11.19, -2.85], ["Co", 5.64, -11.17, -0.05], ["Co", 5.66, -8.36, -8.44], ["Co", 5.59, -8.36, -2.78], ["Co", 5.61, -8.37, 0.04], ["Co", 5.62, -8.38, 2.8], ["Co", 5.57, -5.59, -8.43], ["Co", 5.6, -5.56, -2.83], ["Co", 5.61, -5.62, -0.02], ["Co", 5.68, -2.88, -2.85], ["Co", 5.61, -2.75, 2.91], ["Co", 5.6, 0.0, 0.06], ["Co", 8.42, -14.02, -2.79], ["Co", 8.38, -11.1, -5.6], ["Co", 8.37, -11.15, 0.06], ["Co", 8.47, -11.19, 2.86], ["Co", 8.45, -8.38, -5.58], ["Co", 8.42, -8.33, -2.81], ["Co", 8.41, -8.37, 0.01], ["Co", 8.39, -8.38, 2.86], ["Co", 8.5, -8.44, 5.63], ["Co", 8.41, -5.56, -8.41], ["Co", 8.41, -5.61, -5.61], ["Co", 8.41, -5.54, -2.81], ["Co", 8.42, -5.55, 0.02], ["Co", 8.49, -5.58, 2.79], ["Co", 8.4, -2.76, -2.73], ["Co", 8.47, -2.76, 0.06], ["Co", 8.38, -2.81, 2.83], ["Co", 8.35, -0.05, 0.0], ["Co", 11.2, -13.92, -2.8], ["Co", 11.26, -11.17, -2.77], ["Co", 11.19, -11.21, -0.03], ["Co", 11.26, -11.23, 2.78], ["Co", 11.26, -8.34, -5.63], ["Co", 11.24, -8.38, -2.82], ["Co", 11.24, -8.39, -0.01], ["Co", 11.23, -8.39, 2.85], ["Co", 11.23, -8.35, 5.62], ["Co", 11.23, -5.57, -8.43], ["Co", 11.25, -5.54, -5.6], ["Co", 11.22, -5.53, -2.79], ["Co", 11.24, -5.6, 0.03], ["Co", 11.24, -5.58, 2.81], ["Co", 11.25, -2.76, -5.63], ["Co", 11.22, -2.78, -2.88], ["Co", 11.25, 0.0, 2.87], ["Co", 14.02, -14.0, -2.9], ["Co", 14.0, -11.15, 0.06], ["Co", 14.08, -11.17, 2.79], ["Co", 13.99, -8.4, -2.77], ["Co", 14.07, -8.36, -0.02], ["Co", 14.06, -8.38, 2.83], ["Co", 14.01, -8.41, 5.62], ["Co", 13.99, -5.55, -5.65], ["Co", 14.05, -5.53, 0.05], ["Co", 14.04, -5.55, 2.86], ["Co", 14.06, -5.56, 5.66], ["Co", 14.06, -2.76, 0.03], ["Co", 14.09, -2.76, 2.82], ["Co", 14.05, -0.06, -0.04], ["Co", 14.02, 0.01, 2.74]]}, "run_times": ["relaxations with the learned potential PET-MAD, and not DFT, 4 runs (187 to 212 atoms): 16 to 36 s each on 4 vCPUs (AMD EPYC, Intel Xeon).", "PBEsol test for moments, in VASP, 4 runs (187 to 212 atoms): 792 to 1,683 s each on 32 vCPUs (AMD EPYC, Intel Xeon).", "PBEsol relaxation, in VASP, 4 runs (187 to 212 atoms): 513 to 1,155 s each on 32 vCPUs (AMD EPYC).", "r²SCAN single point with optical matrix elements, in VASP, 6 runs (187 to 212 atoms): 1,456 to 9,185 s each on 32 vCPUs (AMD EPYC, Intel Xeon).", "PBEsol single point with optical matrix elements, in VASP, 6 runs (187 to 212 atoms): 1,378 to 5,582 s each on 32 vCPUs (AMD EPYC, Intel Xeon).", "LDA single point with optical matrix elements, in VASP, 6 runs (187 to 212 atoms): 1,866 to 22,187 s each on 32 vCPUs (AMD EPYC, Intel Xeon)."]}